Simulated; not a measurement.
{"material": "TiAl(101) on N-ended Ti₃AlN(001) (antiperovskite structure)", "family": "metal films on conducting carbides and nitrides", "design": {"metal": "TiAl(101)", "substrate": "Ti3AlN(001):N"}, "interface": "TiAl(101) on N-ended Ti₃AlN(001) (antiperovskite structure)", "metal_structure": "L1₀", "model": "A clean film on a clean face, at 0 K. It is strained to a common cell with at least six of its atoms to a layer, and never to a smaller one or a multiple of that, even where the two lattices match, so it usually meets the face at many different sites. The work of adhesion is the work to part them, or twice the metal's surface energy if that is less. The contact angle follows from it by the Young–Dupré equation.", "method": "r²SCAN+rVV10 with PAW at 450 eV, in the DFT code. The learned potential PET-MAD searched for the face's reconstruction and the film's placing, and DFT relaxed the lowest that it found, with the ceramic's lower half held and the film's outer layers rigid. There is no dipole correction. Each material's crystal and surface energy, and an insulator's band edges, were calculated once beforehand, and aren't among this design's timed runs.", "check_against_measurements": {"summary": "The work of adhesion was compared with published wetting, mostly read at second hand (Samsonov 1980, Xiao 1996, Nicholas 1998, Frage 2002, and others). Nearly all is of liquid drops, whose works were divided by 0.78, the median ratio of the liquids' measured tensions to the calculated surface energies. Only six pairs on these crystals were scored, too few for a verdict. Changes between Ag, Cu, Co and Ni on TiN were 0.89 J/m² off, against 1.68 for predicting none. The one change of substrate was 2.7 J/m² off, against a single doubtful angle for Co on ZrN, so the least change is supported only for a change of metal. On TiN and TiC, Ag, Cu, Co and Sn came out 0.5 to 1.2 J/m² too high. Pairs that reacted in the laboratory or were disputed were left out, though some are allowed here, such as Co on TiC. The angle was not scored, and the height is unchecked. Those six are all on the rock salt structure. Two that were found later, Cu on Mo₂C and Ag on Ti₂SnC, were missed by 0.1 and 0.2 J/m². The second was calculated to wet fully, so its value is just twice silver's surface energy. The other structures are unchecked, as are films of Sb, Bi and compounds.", "properties": {"work of adhesion": {"bar": "missed, with an error in a change of 1.30 J/m² where at most 0.45 was allowed, on 4 independent changes where 8 were needed", "least_change_taken_as_resolved": "1.5 J/m²"}}}, "warnings": ["This face's ending names its highest atoms, or an ionic crystal's highest cation, which needn't make up its whole outer plane.", "The film is perfectly ordered, and none of its elements is let gather at a face. Its contact angle is only formal."], "caution": "Some of these results are doubtful; see the notes after them.", "work_of_adhesion_J_per_m2": 3.04, "work_to_part_J_per_m2": 3.04, "work_to_part_before_sides_relax_J_per_m2": 4.21, "work_to_part_by_PET_MAD_J_per_m2": 2.79, "given_back_as_sides_relax_J_per_m2": {"film": 0.64, "ceramic": 0.53}, "contact_angle_degrees": 61, "metal_surface_energy_J_per_m2": 2.05, "ceramic_surface_energy_mean_of_both_faces_J_per_m2": 2.02, "first_layer_above_highest_ceramic_atom_angstrom": 2.04, "first_layer_to_nearest_ceramic_atom": {"Al–Ti": {"least_angstrom": 2.65, "mean_angstrom": 2.73, "film_atoms": 6, "film_atoms_near_the_least": 6, "near_means_within_angstrom": 0.35}, "Al–Al": {"least_angstrom": 4.04, "mean_angstrom": 4.58, "film_atoms": 6, "film_atoms_near_the_least": 2, "near_means_within_angstrom": 0.35}, "Al–N": {"least_angstrom": 2.17, "mean_angstrom": 3.08, "film_atoms": 6, "film_atoms_near_the_least": 1, "near_means_within_angstrom": 0.35}, "Ti–Ti": {"least_angstrom": 2.5, "mean_angstrom": 2.65, "film_atoms": 6, "film_atoms_near_the_least": 6, "near_means_within_angstrom": 0.35}, "Ti–Al": {"least_angstrom": 4.49, "mean_angstrom": 4.84, "film_atoms": 6, "film_atoms_near_the_least": 1, "near_means_within_angstrom": 0.35}, "Ti–N": {"least_angstrom": 2.05, "mean_angstrom": 2.52, "film_atoms": 6, "film_atoms_near_the_least": 3, "near_means_within_angstrom": 0.35}}, "in_the_top_angstrom_of_a_cell_of_the_bare_face": "1 N and 2 Ti", "area_angstrom2": 84.2, "film_principal_strains": [0.0242, -0.0096], "angle_as_laid_between_film_shortest_in_plane_bond_and_face_shortest_repeat_degrees": 14.0, "k_mesh": [5, 2, 1], "crystals": ["Ti₃AlN is indexed in Pm-3m, with a = 4.105 Å, as DFT relaxed it. It started from the Materials Project's entry mp-10675, which PET-MAD relaxed first.", "TiAl is indexed in P4/mmm, with a = 2.806 Å, c = 4.057 Å, as DFT relaxed it. It started from the Materials Project's entry mp-1953, which PET-MAD relaxed first."], "structure_relaxed_by_PET_MAD": {"cell_angstrom": [[4.105, 4.105, 0.0], [-8.209, 12.314, 0.0], [0.0, 0.0, 26.425]], "elements": ["Ti", "Ti", "Ti", "Ti", "Ti", "Al", "Al", "Al", "Al", "Al", "Ti", "Ti", "Ti", "Ti", "Ti", "Ti", "Ti", "Ti", "Ti", "Ti", "N", "N", "N", "N", "N", "Ti", "Ti", "Ti", "Ti", "Ti", "Al", "Al", "Al", "Al", "Al", "Ti", "Ti", "Ti", "Ti", "Ti", "Ti", "Ti", "Ti", "Ti", "Ti", "N", "N", "N", "N", "N", "Ti", "Ti", "Ti", "Ti", "Ti", "Ti", "Al", "Al", "Al", "Al", "Al", "Al", "Ti", "Ti", "Ti", "Ti", "Ti", "Ti", "Al", "Al", "Al", "Al", "Al", "Al", "Ti", "Ti", "Ti", "Ti", "Ti", "Ti", "Al", "Al", "Al", "Al", "Al", "Al", "Ti", "Ti", "Ti", "Ti", "Ti", "Ti", "Al", "Al", "Al", "Al", "Al", "Al"], "positions_angstrom": [[-2.052, 10.262, 5.5], [-6.157, 10.262, 5.5], [2.052, 2.053, 5.5], [2.052, 6.157, 5.5], [-2.052, 6.157, 5.5], [-4.104, 8.21, 5.521], [-4.104, 12.315, 5.521], [0.0, 0.001, 5.521], [0.0, 4.105, 5.521], [0.0, 8.21, 5.521], [-2.052, 8.209, 7.528], [-2.052, 12.314, 7.528], [-6.157, 12.314, 7.528], [2.052, 4.105, 7.528], [-2.052, 4.105, 7.528], [-4.105, 10.262, 7.528], [-4.105, 14.366, 7.528], [-0.0, 2.052, 7.528], [0.0, 6.157, 7.528], [-4.105, 6.157, 7.528], [-2.052, 10.262, 7.528], [-6.157, 10.262, 7.528], [2.052, 2.052, 7.528], [2.052, 6.157, 7.528], [-2.052, 6.157, 7.528], [-2.006, 10.308, 9.594], [-6.189, 10.297, 9.581], [2.032, 2.069, 9.618], [2.037, 6.107, 9.665], [-2.001, 6.114, 9.609], [-4.051, 8.268, 9.591], [-4.103, 12.312, 9.539], [-0.048, 0.001, 9.553], [-0.017, 4.072, 9.555], [0.016, 8.209, 9.566], [-1.823, 8.296, 11.646], [-1.892, 12.396, 11.684], [-6.602, 12.23, 11.692], [2.488, 4.049, 11.865], [-2.451, 4.011, 11.757], [-4.058, 10.599, 11.722], [-4.14, 13.937, 11.746], [0.046, 2.462, 11.76], [-0.062, 5.627, 11.792], [-4.041, 6.355, 11.63], [-2.005, 10.347, 11.682], [-6.152, 10.288, 11.674], [-6.18, 14.259, 11.725], [2.049, 6.069, 11.946], [-2.005, 6.162, 11.698], [-1.9, 10.518, 13.783], [2.034, 10.757, 13.76], [-3.818, 12.377, 14.056], [-4.948, 18.005, 14.085], [-2.182, 17.611, 13.852], [-7.508, 18.605, 14.113], [-0.027, 8.764, 13.886], [-5.407, 20.638, 14.157], [0.151, 12.565, 13.616], [-4.236, 15.384, 14.083], [-1.821, 14.463, 13.755], [-2.922, 20.084, 14.187], [2.293, 12.655, 16.16], [-7.222, 20.204, 16.325], [-0.463, 13.365, 16.188], [-1.742, 18.822, 16.356], [-3.191, 14.017, 16.326], [-4.466, 19.514, 16.403], [0.212, 10.61, 16.125], [-5.183, 22.26, 16.319], [-2.528, 11.287, 16.346], [-3.797, 16.786, 16.329], [-1.183, 16.068, 16.31], [-6.514, 17.465, 16.387], [-1.32, 10.1, 18.617], [-6.793, 21.73, 18.617], [0.048, 14.888, 18.617], [-5.425, 16.257, 18.617], [-2.688, 15.573, 18.617], [-4.057, 21.046, 18.617], [0.732, 12.152, 18.617], [-4.741, 23.782, 18.617], [-2.004, 12.836, 18.617], [-3.372, 18.309, 18.617], [-0.636, 17.625, 18.617], [-6.109, 18.993, 18.617], [-0.877, 11.649, 20.925], [1.859, 10.965, 20.925], [-3.614, 12.334, 20.925], [-4.982, 17.806, 20.925], [-2.246, 17.122, 20.925], [-7.718, 18.491, 20.925], [-0.193, 8.913, 20.925], [-5.666, 20.543, 20.925], [1.175, 13.702, 20.925], [-4.298, 15.07, 20.925], [-1.561, 14.386, 20.925], [-2.93, 19.859, 20.925]]}, "structure_relaxed_by_DFT": {"cell_angstrom": [[4.105, 4.105, 0.0], [-8.209, 12.314, 0.0], [0.0, 0.0, 26.425]], "elements": ["Ti", "Ti", "Ti", "Ti", "Ti", "Al", "Al", "Al", "Al", "Al", "Ti", "Ti", "Ti", "Ti", "Ti", "Ti", "Ti", "Ti", "Ti", "Ti", "N", "N", "N", "N", "N", "Ti", "Ti", "Ti", "Ti", "Ti", "Al", "Al", "Al", "Al", "Al", "Ti", "Ti", "Ti", "Ti", "Ti", "Ti", "Ti", "Ti", "Ti", "Ti", "N", "N", "N", "N", "N", "Ti", "Ti", "Ti", "Ti", "Ti", "Ti", "Al", "Al", "Al", "Al", "Al", "Al", "Ti", "Ti", "Ti", "Ti", "Ti", "Ti", "Al", "Al", "Al", "Al", "Al", "Al", "Ti", "Ti", "Ti", "Ti", "Ti", "Ti", "Al", "Al", "Al", "Al", "Al", "Al", "Ti", "Ti", "Ti", "Ti", "Ti", "Ti", "Al", "Al", "Al", "Al", "Al", "Al"], "positions_angstrom": [[-2.052, 10.262, 5.5], [-6.157, 10.262, 5.5], [2.052, 2.053, 5.5], [2.052, 6.157, 5.5], [-2.052, 6.157, 5.5], [-4.104, 8.21, 5.521], [-4.104, 12.315, 5.521], [0.0, 0.001, 5.521], [0.0, 4.105, 5.521], [0.0, 8.21, 5.521], [-2.052, 8.209, 7.528], [-2.052, 12.314, 7.528], [-6.157, 12.314, 7.528], [2.052, 4.105, 7.528], [-2.052, 4.105, 7.528], [-4.105, 10.262, 7.528], [-4.105, 14.366, 7.528], [0.0, 2.052, 7.528], [0.0, 6.157, 7.528], [-4.105, 6.157, 7.528], [-2.052, 10.262, 7.528], [-6.157, 10.262, 7.528], [2.052, 2.052, 7.528], [2.052, 6.157, 7.528], [-2.052, 6.157, 7.528], [-2.046, 10.316, 9.561], [-6.196, 10.306, 9.564], [2.019, 2.078, 9.601], [2.005, 6.095, 9.626], [-1.96, 6.108, 9.584], [-4.069, 8.258, 9.562], [-4.11, 12.306, 9.509], [-0.037, -0.006, 9.521], [-0.011, 4.065, 9.539], [0.005, 8.218, 9.54], [-1.869, 8.272, 11.586], [-1.913, 12.377, 11.644], [-6.643, 12.209, 11.717], [2.476, 4.062, 11.819], [-2.448, 3.981, 11.72], [-4.102, 10.543, 11.67], [-4.183, 13.93, 11.704], [0.062, 2.456, 11.755], [-0.07, 5.621, 11.808], [-4.062, 6.325, 11.564], [-2.046, 10.322, 11.612], [-6.198, 10.262, 11.65], [-6.187, 14.258, 11.698], [2.054, 6.068, 11.859], [-2.025, 6.127, 11.646], [-1.971, 10.427, 13.661], [2.015, 10.728, 13.689], [-3.772, 12.378, 13.986], [-4.964, 17.976, 14.034], [-2.176, 17.572, 13.846], [-7.543, 18.573, 14.112], [-0.045, 8.734, 13.822], [-5.43, 20.604, 14.109], [0.064, 12.492, 13.595], [-4.225, 15.359, 14.005], [-1.778, 14.506, 13.79], [-2.919, 20.069, 14.135], [2.306, 12.638, 16.146], [-7.221, 20.192, 16.284], [-0.431, 13.368, 16.186], [-1.721, 18.808, 16.316], [-3.161, 14.017, 16.307], [-4.452, 19.512, 16.342], [0.208, 10.584, 16.088], [-5.187, 22.24, 16.272], [-2.499, 11.288, 16.271], [-3.776, 16.776, 16.274], [-1.133, 16.07, 16.268], [-6.505, 17.454, 16.342], [-1.299, 10.099, 18.56], [-6.772, 21.729, 18.56], [0.07, 14.888, 18.56], [-5.403, 16.256, 18.56], [-2.667, 15.572, 18.56], [-4.035, 21.045, 18.56], [0.754, 12.151, 18.56], [-4.719, 23.781, 18.56], [-1.983, 12.835, 18.56], [-3.351, 18.308, 18.56], [-0.614, 17.624, 18.56], [-6.087, 18.992, 18.56], [-0.856, 11.649, 20.868], [1.881, 10.965, 20.868], [-3.592, 12.333, 20.868], [-4.96, 17.806, 20.868], [-2.224, 17.122, 20.868], [-7.697, 18.49, 20.868], [-0.172, 8.912, 20.868], [-5.645, 20.542, 20.868], [1.197, 13.701, 20.868], [-4.276, 15.069, 20.868], [-1.54, 14.385, 20.868], [-2.908, 19.858, 20.868]]}, "notes_on_the_results": {"warnings": ["The first layer's atoms have moved sideways against one another by 0.7 Å in rms, so that layer has turned or rearranged under the rest of the film, and the results are for that structure. In PET-MAD this placing takes 2.79 J/m² to part, against a median of 2.75 for all 16.", "Relaxed from where they part, the two sides would give 3.11 J/m². The work to part is less, since a side lies lower when it's relaxed as it was first made."]}, "run_times": ["search of a film's placings with PET-MAD (98 atoms): 84 s on 16 vCPUs (AMD EPYC).", "r²SCAN+rVV10 relaxation of a slab, 5 runs (48 to 98 atoms): 72 to 388 s each on 16 vCPUs (AMD EPYC)."]}